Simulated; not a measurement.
{"formula": "Sr3Ni2Cu2As4", "space_group": "P-3m1", "property": "electric field gradients and quadrupole couplings", "method": {"name": "r²SCAN", "program": "our DFT code", "known_error": "In our tests on 74 crystals, 83 quadrupole couplings of various elements lay typically 10% from the measured ones, and within 25% four times in five, though small ones can be far off."}, "notes": ["The gradients are for atoms at rest. Vzz is the tensor's principal value of largest size. A coupling is the size of eQVzz/h, for the isotope's tabulated quadrupole moment Q (Stone, IAEA, INDC(NDS)-0833, 2021). A site's number counts its element's sites in the structure's order.", "The gradient at Ni is less sure than the known error says. In our repeats of gradients over 0.3 × 10²¹ V/m² that passed our other checks, our DFT code's and VASP's sizes differed by over a quarter at 17 of 48 sites of Ni and 12 of 44 of Ir, against 4% of all others."], "structure": {"cell": {"a": 4.118, "c": 15.71}, "sites": [["Sr", "1a", 0, 0, 0], ["Sr", "2c", 0, 0, 0.282], ["Ni", "2d", "1/3", "2/3", 0.446], ["Cu", "2d", "1/3", "2/3", 0.8579], ["As", "2d", "1/3", "2/3", 0.1394], ["As", "2d", "1/3", "2/3", 0.5897]], "relaxed_in": "r²SCAN", "starting_structure": "a calculated one from the Alexandria database"}, "values": {"sites": {"Sr1": {"Vzz_1e21_V_per_m2": -2.59, "asymmetry": 0.0, "isotope": "87Sr", "quadrupole_coupling_size_MHz": 19.1, "highest_NQR_line_MHz": 3.18}, "Sr2": {"Vzz_1e21_V_per_m2": -1.83, "asymmetry": 0.0, "isotope": "87Sr", "quadrupole_coupling_size_MHz": 13.5, "highest_NQR_line_MHz": 2.25}, "Ni": {"Vzz_1e21_V_per_m2": 4.11, "asymmetry": 0.0, "isotope": "61Ni", "quadrupole_coupling_size_MHz": 16.1, "highest_NQR_line_MHz": 8.06}, "Cu": {"Vzz_1e21_V_per_m2": 10.1, "asymmetry": 0.0, "Vzz_axis": "along c", "isotope": "63Cu", "quadrupole_coupling_size_MHz": 53.8, "highest_NQR_line_MHz": 26.9}, "As1": {"Vzz_1e21_V_per_m2": -2.58, "asymmetry": 0.0, "isotope": "75As", "quadrupole_coupling_size_MHz": 19.4, "highest_NQR_line_MHz": 9.69}, "As2": {"Vzz_1e21_V_per_m2": -8.31, "asymmetry": 0.0, "isotope": "75As", "quadrupole_coupling_size_MHz": 62.5, "highest_NQR_line_MHz": 31.2}}}, "ground_state": {"method": "r²SCAN", "program": "our DFT code", "energy_above_hull_meV_per_atom": 57, "magnetic_order": "none"}, "notes_on_the_results": {"notes": ["By Löwdin's projections, Cu's d orbitals hold 9.74 electrons, and dxy + dx²−y² − (dxz + dyz)/2 − dz² is −0.03, with z along the axis of Vzz. These counts move charge from anions to cations, so they compare only between sites with like neighbours, and to about 0.03 electron. A positive imbalance makes Vzz more positive, but uneven p orbitals, which aren't counted, often outweigh it.", "At Sr1, Sr2, Ni, As1 and As2, a coarser mesh of k-points may change the gradient by up to a quarter, or by 0.04 × 10²¹ V/m² where it is small."]}, "run_times": {"this_property": ["Our DFT code, r²SCAN single point with electric field gradients (11 atoms, 972 k-points): 16 s on 16 vCPUs (AMD EPYC).", "Our DFT code, r²SCAN single point with electric field gradients (11 atoms, 576 k-points): 34 s on 4 vCPUs (AMD EPYC).", "Our DFT code, r²SCAN single point (11 atoms, 576 k-points): 44 s on 4 vCPUs (AMD EPYC).", "Together these used 9.5 vCPU-minutes."]}}